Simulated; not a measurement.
{"formula": "SnO2", "space_group": "Pbcn", "property": "electronic permittivity and Born charges", "method": {"name": "HSE06 perturbation theory, with the ions held, on the structure from r²SCAN", "program": "dft", "known_error": "In our tests of HSE06 on 19 crystals without moments, the electronic permittivity was typically 2% from the measured one, and at worst 35% too low."}, "notes": ["Those differ slightly, which adds to the error of any difference between the runs, and can by itself fail a check.", "The indices and the reflectance, at normal incidence, hold well below the gap and above the vibrations, and the polarisability is by Clausius and Mossotti's relation. A single permittivity is a mean over directions, and the single index and the reflectance follow from the mean electronic permittivity. The principal indices are listed lowest first, and the birefringence is their spread.", "Tensors have x along a and y in the plane of a and b, and a Born tensor is that of the atom at its site's listed position, with a row for each direction of the field. An element's sites are numbered in the structure's order.", "The structure's stability wasn't tested in HSE06.", "The values leave out spin–orbit coupling.", "The remaining notes are on the crystal's structure and ground state.", "A real form can lie above another if it is made at high pressure or temperature. DFT can also misrank two forms, as r²SCAN puts rutile above anatase, and hcp Co above bcc.", "The gap of an oxide of Zn, Cd, In or tetravalent Sn in r²SCAN is often half the real one."], "caution": "Some of these results are doubtful; see the notes after them.", "values": {"electronic_permittivity": 3.95, "refractive_index": 1.99, "principal_refractive_indices": [1.958, 1.986, 2.021], "birefringence": 0.063, "reflectance_below_the_gap": 0.109, "electronic_polarisability_Å3_per_formula_unit": 4.27, "electronic_permittivity_tensor": [[3.83, 0, 0], [0, 3.95, 0], [0, 0, 4.09]], "born_charges_e": [{"site": "Sn1", "mean": 4.3, "tensor": [[4.11, 0, -0.32], [0, 4.34, 0], [-0.17, 0, 4.45]]}, {"site": "Sn2", "mean": 4.34, "tensor": [[4.2, -0.47, -0.24], [-0.22, 4.34, 0.07], [-0.14, -0.17, 4.48]]}, {"site": "O1", "mean": -2.15, "tensor": [[-2.06, 0.56, -0.39], [0.62, -2.16, 0.02], [-0.42, -0.08, -2.25]]}, {"site": "O2", "mean": -2.17, "tensor": [[-2.11, 0.62, -0.39], [0.63, -2.19, -0.04], [-0.4, -0.08, -2.22]]}, {"site": "O3", "mean": -2.16, "tensor": [[-2.09, -0.55, -0.44], [-0.64, -2.16, -0.07], [-0.39, 0.1, -2.24]]}]}, "measured": ["Measured on SnO2 (P42/mnm): electronic permittivity 4.05 (average over crystal directions).", "Measured on SnO2 (rutile, P42/mnm): electronic permittivity 4 (directional average).", "Measured on SnO2 (rutile, P42/mnm): electronic permittivity 3.92 (low temperature).", "Measured on SnO2 (P42/mnm): refractive index 2 (mean index).", "Measured on SnO2 (rutile, P42/mnm): refractive index 2.006.", "Measured on SnO2 (P42/mnm): refractive index 1.997 (at 589 nm).", "Measured on SnO2 (cassiterite (rutile), P42/mnm): size of the birefringence 0.097 (at 589 nm).", "Measured on SnO2 (cassiterite, P42/mnm): size of the birefringence 0.1 (single crystal, at 589 nm)."], "structure": {"cell": {"a": 4.721, "b": 5.758, "c": 15.903}, "sites": [["Sn", "4c", 0, 0.0297, 0.25], ["Sn", "8d", 0.0028, 0.3476, 0.084], ["O", "8d", 0.2082, 0.3745, 0.5294], ["O", "8d", 0.2128, 0.0719, 0.3622], ["O", "8d", 0.2271, 0.3035, 0.1949]], "relaxed_in": "r²SCAN", "starting_structure": "a calculated one from the Materials Project"}, "ground_state": {"method": "r²SCAN", "program": "dft", "energy_above_hull_meV_per_atom": 11, "magnetic_order": "none"}, "notes_on_the_results": {"notes": ["The field's k-mesh was a little too coarse. So HSE06's response is corrected by two thirds of the change that r²SCAN shows from that mesh to a converged one, since HSE06's electronic permittivity changed by about that share in our tests. Uncorrected, the mean electronic permittivity is 3.93.", "The remaining notes are on the crystal's structure and ground state.", "The crystal lies 11 meV per atom above another structure of this formula, one from the Materials Project in space group P4_2/mnm."]}, "run_times": {"this_property": ["HSE06 single point (36 atoms, 12 k-points): 26 s on 16 vCPUs (AMD EPYC).", "HSE06 DFPT permittivity and Born charges with their ground state (36 atoms, 12 k-points): 18 min on 32 vCPUs (AMD EPYC).", "r²SCAN DFPT permittivity and Born charges with their ground state (36 atoms, 12 k-points): 1.8 min on 16 vCPUs (AMD EPYC).", "r²SCAN DFPT permittivity and Born charges with their ground state (36 atoms, 40 k-points, further k-points of its own for the field's response): 3.1 min on 16 vCPUs (AMD EPYC).", "Together these used 11 vCPU-hours."]}}